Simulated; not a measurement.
{"material": "amorphous Si₈₁Ta₁₂Ti₇ oxide", "family": "silicate, aluminate and oxynitride glasses", "design": {"Al": 0, "Mg": 0, "Sr": 0, "La": 0, "Y": 0, "Sc": 0, "Ta": 12, "Ti": 7, "nitrogen": 0}, "nominal_atomic_percent": {"Si": 26.47, "Ta": 3.92, "Ti": 2.29, "O": 67.32}, "method": "A learned potential (a NEP fitted to r²SCAN) cooled 16 melts of about 401 atoms from 3970 K at 7 K/ps in LAMMPS. Anions were kept from pairing in the melts, and any percentage of N in the name is of the anions. The densities and neighbours are the potential's, at 300 K, over the 16 that stayed amorphous. The mean coordination counts the anions around a cation, which lie within 2.1 Å of Si, 2.6 Å of Ta and 2.55 Å of Ti. The neighbours are counted in the same way. The rest are means over small cells, which the potential quenched faster. r²SCAN in the DFT code relaxed the atoms without spin, in a cell whose volume the potential had set, and HSE06 was run on the result. A gap lies between a cell's highest filled and lowest empty levels at Γ, so tail and defect states count. The formation energy is from the elements' crystals and O₂ and N₂ molecules, with no correction. The quench is many orders of magnitude faster than any real melt's, and the glass has no hydrogen or pores, so a deposited film may be denser or lighter. This composition may crystallise or unmix when it is really melted.", "check_against_measurements": {"summary": "This method's density was compared with 56 measurements on bulk silicate, aluminate and oxynitride glasses, of which 23 were new after the potential's last refit. It was 4% low on average and 11% low at worst, in the only glass with Ta, and a change between two glasses was off by 3.7% (root mean square). Only one glass had Ti, and every one with nitrogen also had Mg, Sr, Sc, Y or La. The number density is the same quantity over the known mean mass, so it has the same errors. No deposited film was compared, and nor was any gap, formation energy or coordination number.", "properties": {"density": {"bar": "met", "least_change_taken_as_resolved": "8%"}, "number density": {"bar": "met", "least_change_taken_as_resolved": "8%"}}}, "density_g_per_cm3": {"mean": 2.802, "standard_error": 0.018}, "atoms_per_nm3": {"mean": 63.908, "standard_error": 0.324}, "mean_coordination": {"mean": 4.15, "standard_error": 0.003}, "formation_energy_ev_per_atom": {"mean": -2.942, "standard_error": 0.011}, "r2scan_gap_ev": {"mean": 4.05, "standard_error": 0.152}, "hse06_gap_ev": {"mean": 5.342, "standard_error": 0.132}, "each_glass_density_g_per_cm3": [2.81, 2.781, 2.833, 2.831, 2.825, 2.84, 2.796, 2.69, 2.741, 2.62, 2.838, 2.925, 2.871, 2.813, 2.869, 2.754], "neighbours": {"Si": {"O": {"number": 4.001, "distance_angstrom": 1.624}}, "Ta": {"O": {"number": 5.083, "distance_angstrom": 1.945}}, "Ti": {"O": {"number": 4.281, "distance_angstrom": 1.858}}}, "small_cells": {"asked": 6, "relaxed": 6, "with_hse06": 6, "whose_relaxation_ended_early": 0, "with_crystalline_order": 0}, "run_times": ["a learned potential's quench at 7 K/ps in LAMMPS, 4 melts to a run, 4 runs (401 atoms): 3,520 to 3,605 s each on 4 vCPUs (AMD EPYC).", "a learned potential's quench of 6 small cells in LAMMPS (80 atoms): 191 s on 4 vCPUs (AMD EPYC).", "r²SCAN relaxation, 6 runs (79 to 80 atoms): 71 to 114 s each on 16 vCPUs (Intel Xeon).", "r²SCAN single point, 6 runs (79 to 80 atoms): 8 to 13 s each on 16 vCPUs (Intel Xeon).", "HSE06 single point, 6 runs (79 to 80 atoms): 19 to 44 s each on 16 vCPUs (Intel Xeon)."]}